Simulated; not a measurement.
{"material": "amorphous Ta₈₂Si₁₈ oxide", "nominal_atomic_percent": {"O": 70.67, "Si": 5.28, "Ta": 24.05}, "how_its_cells_were_made": "The learned potential PET-MAD-S 1.6 cooled 6 melts of about 100 atoms (starting temperature 4100 to 4500 K) at 90 to 98 K/ps, with its pressure corrected to DFT's, to 45% of their starting temperature, and then to 300 K in a few ps. VASP, in r²SCAN+rVV10 without spin, then relaxed each glass's atoms and volume at 0 K. Springs kept the hot anions from pairing. So fast a quench leaves more disorder than a real glass has, and the composition may really crystallise or unmix.", "cell": "Number 6 of 6. One cell's values scatter about the glass's.", "atoms_in_the_cell": {"O": 70, "Si": 5, "Ta": 24}, "structure": {"method": "A learned potential's quench, last relaxed in r²SCAN+rVV10 by our DFT code.", "cubic_cell_side_angstrom": 11.297, "positions_angstrom": {"O": [[1.65, 0.99, 3.16], [6.19, 8.71, 8.64], [1.97, 7.32, 4.2], [9.24, 1.83, 7.15], [11.13, 2.99, 2.63], [1.31, 9.75, 4.55], [6.62, 1.88, 0.61], [4.79, 0.33, 1.65], [3.78, 5.03, 10.75], [0.7, 9.02, 7.32], [3.0, 9.84, 8.35], [11.12, 0.13, 6.5], [8.06, 10.74, 9.1], [5.58, 11.17, 10.5], [10.13, 5.14, 9.75], [6.25, 5.78, 9.32], [11.21, 7.46, 0.2], [8.83, 9.53, 4.04], [7.94, 9.72, 0.29], [10.43, 7.86, 5.34], [1.52, 8.94, 1.76], [2.72, 3.58, 1.79], [5.24, 6.95, 6.94], [9.89, 5.04, 1.35], [6.27, 9.55, 2.54], [8.39, 6.76, 8.41], [0.64, 10.04, 10.96], [2.03, 3.4, 9.29], [5.01, 9.89, 6.52], [7.44, 0.15, 6.63], [10.18, 4.17, 5.28], [3.48, 2.69, 4.22], [1.04, 2.39, 5.21], [8.28, 0.25, 2.39], [3.86, 10.18, 3.63], [4.09, 7.89, 2.42], [5.79, 8.2, 11.29], [2.88, 7.94, 6.52], [7.69, 8.05, 5.77], [8.58, 5.11, 3.63], [10.15, 9.13, 1.63], [3.86, 7.46, 9.34], [10.43, 0.68, 4.04], [8.46, 6.76, 11.03], [8.68, 2.81, 1.91], [7.98, 7.66, 2.1], [5.27, 4.45, 5.35], [11.12, 3.76, 7.63], [7.57, 3.03, 5.2], [7.61, 5.36, 6.1], [8.15, 4.02, 8.26], [2.31, 0.26, 6.29], [2.63, 4.03, 6.67], [10.69, 6.67, 2.97], [1.75, 0.7, 9.18], [10.62, 2.2, 10.08], [1.04, 4.62, 4.04], [5.6, 5.96, 1.01], [4.93, 1.72, 6.69], [6.45, 3.82, 2.49], [4.2, 2.14, 11.01], [10.59, 0.57, 0.97], [9.3, 9.67, 6.75], [10.76, 11.09, 8.9], [6.16, 6.41, 3.63], [1.64, 1.71, 0.23], [0.81, 6.07, 6.43], [5.91, 0.33, 4.12], [7.58, 4.18, 11.21], [0.95, 4.31, 0.01]], "Si": [[0.26, 8.95, 0.75], [5.26, 1.09, 0.28], [9.11, 8.77, 5.43], [7.29, 3.23, 1.19], [5.19, 10.76, 2.94]], "Ta": [[6.84, 4.69, 4.14], [1.01, 7.87, 5.87], [0.78, 4.2, 6.09], [9.84, 1.4, 2.39], [4.07, 3.19, 5.86], [7.08, 6.88, 7.08], [0.87, 0.38, 4.92], [0.46, 0.66, 10.61], [6.76, 9.77, 10.12], [0.16, 3.79, 9.68], [8.77, 3.53, 6.53], [5.0, 6.47, 10.46], [8.25, 5.29, 9.74], [4.18, 8.48, 7.71], [1.76, 2.86, 3.19], [9.3, 11.26, 7.69], [2.58, 8.76, 3.25], [9.66, 6.89, 1.17], [5.91, 7.45, 2.04], [1.41, 10.78, 7.79], [5.79, 0.16, 6.0], [2.75, 3.44, 11.08], [8.34, 9.69, 2.2], [10.44, 4.88, 3.23]]}}, "density": {"method": "The volume that VASP's r²SCAN+rVV10 gave after the learned potential's quench.", "known_error": "It was 4% from the measured density (root mean square) in 45 oxide glasses and dense films.", "g_per_cm3": 6.45}, "thermal_conductivity": {"method": "Calculated by the harmonic theory of Allen and Feldman, in r²SCAN+rVV10 without spin, by our plane-wave PAW DFT code. That relaxed the cell's atoms again at its volume, to 0.003 eV/Å, and found its force constants by perturbation theory, at 500 eV and Γ. They were interpolated to 4×4×4 wavevectors, with the long-ranged forces of the Born charges. A mode's diffusivity sums its couplings to the others by the heat flux, and we gave that sum's delta function a Gaussian's standard deviation of 1.2 meV, which is four spacings of the lower half of the modes. The modes have Bose–Einstein statistics, and the structure is frozen at every temperature. Anharmonicity, the long free paths of sound waves, any electrons' heat and a film's interfaces are left out.", "known_error": "It usually reads low, and it failed its check on films. For about 55 bulk oxide glasses at room temperature, it gave a median 0.8 of the measured value, and 0.65 to 1.1 for eight in ten. About a quarter of those were measured as diffusivities, which we multiplied by our own heat capacities. For 19 oxide and nitride films the median was 0.8 too, but that range was 0.5 to 1.6, and it predicted the changes between one laboratory's films no better than assuming none. In–Zn and In–Ga–Zn oxides read 0.45 to 0.75, and no oxide of Hf or Zr could be checked. Other temperatures are nearly unchecked, and the cold values can be much lower still, as Si₃N₄'s was at 100 K.", "cautions": ["Some of these results are doubtful; see the notes after them."], "at_300_k_w_per_m_k": 0.638, "along_x_y_and_z_at_300_k_w_per_m_k": [0.641, 0.634, 0.638], "by_temperature_w_per_m_k": {"100 K": 0.345, "150 K": 0.457, "200 K": 0.536, "250 K": 0.594, "300 K": 0.638, "400 K": 0.697, "500 K": 0.733, "600 K": 0.755}, "notes_on_the_results": {"cautions": ["In this cell, some interpolated modes away from Γ are imaginary, and are left out.", "In this cell, halving or doubling the Gaussian changes the value at 100 K by 11%."]}}, "dielectric_response": {"method": "Perturbation theory in r²SCAN+rVV10 by our DFT code, on a shifted 2×2×2 mesh, with the ions' part from the harmonic modes at Γ. One soft mode can dominate that part in a cell.", "known_error": "These weren't themselves checked against measurements. In 356 oxide cells both constants were a median 2% above those of a method in VASP, whose static constant erred by about 25% against measured oxides. That one was 1.6 to 1.8 times too high for five of nine films with much La or Zr, and only 0.4 to 0.6 of the four highest measured constants, those of Nb₂O₅, SrTa₂O₆, LaLuO₃ and a bismuth borate.", "electronic_dielectric_constant": 3.79, "static_dielectric_constant": 18.5, "mean_born_charges_e": {"O": -2.35, "Si": 4.08, "Ta": 6.02}}, "run_times": ["r²SCAN+rVV10 relaxation, perturbation theory with a field and Allen–Feldman sums in our DFT code (99 atoms): 585 s on 16 vCPUs (AMD EPYC)."]}